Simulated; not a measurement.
{"formula": "KAuH3", "space_group": "I4/mmm", "property": "refractive index and optical absorption", "method": {"name": "r²SCAN by independent particles, moved to HSE06's gap, without excitons, local fields, phonons or spin–orbit coupling", "program": "dft", "known_error": "In our tests on 54 crystals with direct gaps over 1.2 eV, it missed the refractive index measured below the gap by 3% on average, while Abbe numbers were about a quarter too high, and absorption near the edge was often only half the measured."}, "notes": ["If p, d or f levels of Au form a band edge, spin–orbit coupling mixes them, which can shrink the spread between polarisations.", "The onsets share the error of HSE06's gap. In our tests on 150 semiconductors to which it gave 1 to 4 eV, HSE06 missed the measured gap by 0.3 eV on average, and was up to about 1 eV too narrow in ionic ones.", "Coordinates of k are in the reciprocal axes of the conventional cell.", "The remaining notes are on the crystal's structure and ground state.", "The gap in r²SCAN is typically 20 to 30% too narrow, by our tests."], "values": {"refractive_index_at_long_wavelengths": 2.41, "electronic_permittivity": 5.8, "refractive_index_at_589_nm": 2.79, "refractive_index_at_589_nm_by_polarisation": {"across c": 3.0, "along c": 2.29}, "birefringence_at_long_wavelengths": 0.378, "birefringence_at_589_nm": 0.708, "abbe_number": null, "onset_of_direct_absorption_at_1_per_μm_eV": 2.5, "onset_above_band_gap_eV": 0.03, "onset_of_direct_absorption_at_10_per_μm_eV": 2.56, "direct_absorption_at_589_nm_per_μm": 0, "efficiency_of_an_ideal_solar_cell_0.5_μm_thick_by_direct_absorption_percent": 12.4}, "structure": {"cell": {"a": 5.848, "c": 8.449}, "sites": [["K", "4d", 0, 0.5, 0.25], ["Au", "2a", 0, 0, 0], ["Au", "2b", 0, 0, 0.5], ["H", "4e", 0, 0, 0.1961], ["H", "8h", 0.3, 0.3, 0]], "relaxed_in": "r²SCAN", "starting_structure": "a calculated one, made by putting other elements into a structure from the Materials Project or the Crystallography Open Database and relaxing it with the learned potential PET-OMat"}, "ground_state": {"method": "r²SCAN", "program": "dft", "energy_above_hull_meV_per_atom": 6, "magnetic_order": "none"}, "notes_on_the_results": {"notes": ["Every transition is moved up by 0.46 eV, which makes the least direct gap 2.50 eV, as in HSE06. The band gap in HSE06 is 2.47 eV, and without phonons nothing is absorbed between the two.", "The transition across r²SCAN's least direct gap, at a point near k = (0.46, 0, 0.04), is allowed: its Kane energy 2|p|²/m is 5.63 eV, as a mean over polarisations (8.4 across c and 0.00 along c).", "Some polarisation reaches 1 per μm at 2.50 eV, and at 3.13 eV all of them do, a spread of 0.63 eV. By axis, it is first reached at 2.50 eV across c and 3.13 eV along c.", "Up to 9 eV, the mean ε₂, smoothed by 0.1 eV, has 5 peaks, of which the lowest in energy and the most prominent are 10 at 3.4 eV, 8.7 at 4.1 eV, 5.2 at 5.0 eV and 2.1 at 8.5 eV.", "The mean index rises by 0.7535 from 656 to 486 nm, for an Abbe number of 2.4, which doesn't count, since the crystal absorbs at or near those wavelengths.", "Sunlight (AM1.5G) offers 6.6 mA/cm² above the band gap of 2.47 eV, of which a film 500 nm thick on a mirror, with no reflection at its front, absorbs 6.2. With only the radiative loss of a perfect absorber with that gap, a film's efficiency would be 12.4%."]}, "run_times": {"this_property": ["HSE06 single point with band energies (10 atoms, 75 k-points, bands at 4 k-points): 10 s on 16 vCPUs (Intel Xeon).", "r²SCAN single point with independent-particle optics (10 atoms, 5×5×5 k-mesh, 63 bands, k·p interpolation between the k-points): 13 s on 4 vCPUs (Intel Xeon).", "r²SCAN single point with independent-particle optics (10 atoms, 5×5×5 k-mesh, 1 k-point for the optics, 15 empty bands): 5 s on 4 vCPUs (Intel Xeon).", "Together these used 3.9 vCPU-minutes."]}}